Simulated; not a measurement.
{"material": "amorphous Si₅₆Ge₄₄ oxide", "nominal_atomic_percent": {"Ge": 14.67, "O": 66.67, "Si": 18.67}, "how_its_cells_were_made": "The learned potential PET-MAD-S 1.6 cooled 6 melts of about 102 atoms (starting temperature 4000 to 4400 K) at 87 to 97 K/ps, with its pressure corrected to DFT's, to 45% of their starting temperature, and then to 300 K in a few ps. VASP, in r²SCAN+rVV10 without spin, then relaxed each glass's atoms and volume at 0 K. Springs kept the hot anions from pairing. So fast a quench leaves more disorder than a real glass has, and the composition may really crystallise or unmix.", "cell": "Number 1 of 6. One cell's values scatter about the glass's.", "atoms_in_the_cell": {"Ge": 15, "O": 68, "Si": 19}, "structure": {"method": "A learned potential's quench, last relaxed in r²SCAN+rVV10 by our DFT code.", "cubic_cell_side_angstrom": 11.739, "positions_angstrom": {"Ge": [[9.17, 7.44, 10.17], [6.51, 10.91, 8.81], [6.03, 2.86, 4.93], [2.56, 7.8, 11.58], [10.37, 0.41, 7.61], [0.06, 6.85, 8.83], [0.44, 1.34, 5.25], [4.54, 7.03, 7.92], [2.81, 8.29, 2.79], [3.42, 10.08, 7.82], [2.04, 10.77, 10.4], [1.61, 10.11, 5.25], [0.97, 5.34, 0.55], [9.07, 0.17, 1.48], [11.18, 9.76, 9.49]], "O": [[8.01, 1.74, 10.63], [6.2, 1.52, 3.81], [1.42, 6.54, 11.07], [10.79, 10.48, 7.93], [8.4, 8.41, 3.64], [8.99, 0.6, 6.56], [10.11, 1.01, 9.2], [3.58, 6.06, 6.84], [7.72, 10.97, 3.86], [6.42, 0.02, 5.92], [2.07, 9.55, 3.68], [4.98, 6.11, 9.32], [3.48, 8.38, 8.23], [3.1, 10.44, 6.14], [7.4, 9.7, 7.98], [2.11, 10.87, 8.65], [6.0, 7.56, 7.15], [1.09, 6.27, 5.8], [4.59, 11.32, 1.21], [0.31, 10.77, 10.66], [10.93, 7.17, 7.34], [6.97, 10.96, 10.49], [2.14, 3.95, 6.66], [8.41, 8.04, 6.28], [2.92, 9.34, 10.87], [3.68, 4.69, 1.86], [7.38, 0.48, 1.06], [3.17, 6.76, 3.56], [9.73, 9.11, 10.23], [10.47, 6.32, 9.81], [1.38, 5.8, 8.4], [8.58, 4.35, 0.32], [2.6, 4.25, 4.16], [10.6, 3.13, 1.72], [8.53, 7.02, 11.73], [6.34, 5.66, 11.6], [7.63, 5.72, 2.22], [4.22, 4.3, 11.09], [4.3, 8.85, 2.14], [4.81, 10.83, 8.54], [1.81, 8.12, 1.38], [6.67, 9.61, 1.93], [0.77, 8.86, 6.09], [10.58, 7.51, 4.81], [7.15, 2.53, 6.24], [5.13, 10.84, 3.71], [11.01, 5.26, 0.37], [8.43, 5.99, 4.68], [6.43, 4.34, 4.13], [5.43, 1.22, 11.11], [7.98, 7.29, 8.89], [11.62, 1.4, 6.91], [9.25, 10.23, 1.9], [1.79, 3.83, 0.21], [0.48, 11.38, 4.86], [8.9, 3.67, 3.58], [10.38, 2.97, 10.85], [3.71, 2.18, 1.0], [1.24, 5.56, 2.27], [2.83, 0.38, 11.13], [7.01, 0.77, 8.29], [10.02, 0.54, 0.07], [2.1, 1.84, 5.13], [4.08, 6.96, 11.66], [9.43, 1.13, 2.88], [11.21, 2.41, 4.26], [0.6, 8.45, 9.3], [4.43, 2.96, 5.59]], "Si": [[8.95, 7.5, 4.86], [2.04, 5.55, 6.92], [10.04, 2.59, 3.14], [7.47, 8.12, 7.59], [11.71, 7.46, 5.96], [9.63, 1.57, 10.6], [7.75, 5.71, 0.6], [2.85, 3.25, 5.39], [5.18, 10.19, 2.21], [7.87, 4.92, 3.61], [2.69, 5.32, 2.98], [8.01, 9.74, 2.84], [6.94, 0.68, 11.24], [10.14, 3.92, 0.39], [6.35, 11.71, 4.31], [7.43, 1.01, 6.76], [3.37, 3.71, 0.59], [4.89, 5.77, 10.9], [4.13, 0.8, 0.26]]}}, "density": {"method": "The volume that VASP's r²SCAN+rVV10 gave after the learned potential's quench.", "known_error": "It was 4% from the measured density (root mean square) in 45 oxide glasses and dense films.", "g_per_cm3": 2.78}, "thermal_conductivity": {"method": "Calculated by the harmonic theory of Allen and Feldman, in r²SCAN+rVV10 without spin, by our plane-wave PAW DFT code. That relaxed the cell's atoms again at its volume, to 0.003 eV/Å, and found its force constants by perturbation theory, at 500 eV and Γ. They were interpolated to 4×4×4 wavevectors, with the long-ranged forces of the Born charges. A mode's diffusivity sums its couplings to the others by the heat flux, and we gave that sum's delta function a Gaussian's standard deviation of 1.3 meV, which is four spacings of the lower half of the modes. The modes have Bose–Einstein statistics, and the structure is frozen at every temperature. Anharmonicity, the long free paths of sound waves, any electrons' heat and a film's interfaces are left out.", "known_error": "It usually reads low, and it failed its check on films. For about 55 bulk oxide glasses at room temperature, it gave a median 0.8 of the measured value, and 0.65 to 1.1 for eight in ten. About a quarter of those were measured as diffusivities, which we multiplied by our own heat capacities. For 19 oxide and nitride films the median was 0.8 too, but that range was 0.5 to 1.6, and it predicted the changes between one laboratory's films no better than assuming none. In–Zn and In–Ga–Zn oxides read 0.45 to 0.75, and no oxide of Hf or Zr could be checked. Other temperatures are nearly unchecked, and the cold values can be much lower still, as Si₃N₄'s was at 100 K.", "at_300_k_w_per_m_k": 0.69, "along_x_y_and_z_at_300_k_w_per_m_k": [0.687, 0.715, 0.668], "by_temperature_w_per_m_k": {"100 K": 0.421, "150 K": 0.539, "200 K": 0.609, "250 K": 0.656, "300 K": 0.69, "400 K": 0.737, "500 K": 0.766, "600 K": 0.786}}, "dielectric_response": {"method": "Perturbation theory in r²SCAN+rVV10 by our DFT code, on a shifted 2×2×2 mesh, with the ions' part from the harmonic modes at Γ. One soft mode can dominate that part in a cell.", "known_error": "These weren't themselves checked against measurements. In 356 oxide cells both constants were a median 2% above those of a method in VASP, whose static constant erred by about 25% against measured oxides. That one was 1.6 to 1.8 times too high for five of nine films with much La or Zr, and only 0.4 to 0.6 of the four highest measured constants, those of Nb₂O₅, SrTa₂O₆, LaLuO₃ and a bismuth borate.", "electronic_dielectric_constant": 2.28, "static_dielectric_constant": 4.22, "mean_born_charges_e": {"Ge": 3.17, "O": -1.61, "Si": 3.27}}, "run_times": ["r²SCAN+rVV10 relaxation, perturbation theory with a field and Allen–Feldman sums in our DFT code (102 atoms): 612 s on 16 vCPUs (AMD EPYC)."]}